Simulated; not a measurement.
{"formula": "ScWMo", "space_group": "Imma", "property": "electric field gradients and quadrupole couplings", "method": {"name": "r²SCAN", "program": "dft", "known_error": "In our tests on 74 crystals, 83 quadrupole couplings of various elements lay typically 10% from the measured ones, and within 25% four times in five, though small ones can be far off."}, "notes": ["The gradients are for atoms at rest. Vzz is the tensor's principal value of largest size. A coupling is the size of eQVzz/h, for the isotope's tabulated quadrupole moment Q (Stone, IAEA, INDC(NDS)-0833, 2021).", "Spin–orbit coupling is left out, which can move the gradients at and beside W. In our tests it moved some heavy elements' by next to nothing, and Bi's in Bi₂Se₃ by over half.", "We haven't compared a gradient at W with measurement, so the known error doesn't cover it."], "caution": "Some of these results are doubtful; see the notes after them.", "values": {"sites": {"Sc": {"Vzz_1e21_V_per_m2": 0.27, "asymmetry": 0.98, "isotope": "45Sc", "quadrupole_coupling_size_MHz": 1.44, "highest_NQR_line_MHz": 0.277}, "W": {"Vzz_1e21_V_per_m2": -14.4, "asymmetry": 0.1}, "Mo": {"Vzz_1e21_V_per_m2": -5.3, "asymmetry": 0.23, "isotope": "95Mo", "quadrupole_coupling_size_MHz": 2.82, "highest_NQR_line_MHz": 0.837}}}, "structure": {"cell": {"a": 5.347, "b": 5.39, "c": 7.596}, "sites": [["Sc", "4e", 0, 0.25, 0.6253], ["W", "4a", 0, 0, 0], ["Mo", "4c", 0.25, 0.25, 0.25]], "relaxed_in": "r²SCAN", "starting_structure": "a calculated one from the Alexandria database"}, "ground_state": {"method": "r²SCAN", "program": "dft", "energy_above_hull_meV_per_atom": 62, "magnetic_order": "none"}, "notes_on_the_results": {"notes": ["At W and Mo, a coarser mesh of k-points may change the gradient by up to a quarter, or by 0.04 × 10²¹ V/m² where it is small.", "Where the asymmetry is near 1, Vzz's sign and axis say little."]}, "run_times": {"this_property": ["r²SCAN single point with electric field gradients (6 atoms, 15×15×15 k-mesh): 14 s on 16 vCPUs (AMD EPYC).", "r²SCAN single point with electric field gradients (6 atoms, 12×12×12 k-mesh): 21 s on 4 vCPUs (AMD EPYC).", "Together these used 5.1 vCPU-minutes."]}}